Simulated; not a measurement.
{"formula": "Sr2CaWO6", "space_group": "Pmmn", "property": "Pockels effect", "method": {"name": "the symmetry of the structure as r²SCAN relaxed it, within 0.03 Å", "program": "dft", "known_error": "It is exact for that structure, but the relaxation can lose a weak distortion, and can't find one that the starting structure's symmetry forbids."}, "notes": ["The values leave out spin–orbit coupling.", "The remaining notes are on the crystal's structure and ground state.", "A real form can lie above another if it is made at high pressure or temperature. DFT can also misrank two forms, as r²SCAN puts rutile above anatase, and hcp Co above bcc.", "In a wide-gap oxide of Ti, V, Nb, Ta, Mo or W, the gap in r²SCAN is typically 0 to 15% below the measured edge of absorption, by our tests."], "structure": {"origin_choice": 2, "cell": {"a": 5.78, "b": 8.243, "c": 5.98}, "sites": [["Sr", "4e", 0.25, 0.0115, 0.2105], ["Ca", "2a", 0.25, 0.25, 0.731], ["W", "2b", 0.25, 0.75, 0.7589], ["O", "4e", 0.25, 0.5186, 0.7777], ["O", "4f", 0.5089, 0.25, 0.4519], ["O", "4f", 0.5191, 0.25, 0.0019]], "relaxed_in": "r²SCAN", "starting_structure": "a calculated one from the Materials Project"}, "values": {"largest_r_pm_per_V": 0.0, "largest_n3r_pm_per_V": 0.0, "largest_n3r_over_the_permittivity_along_the_field_pm_per_V": 0.0}, "ground_state": {"method": "r²SCAN", "program": "dft", "energy_above_hull_meV_per_atom": 65, "magnetic_order": "none"}, "notes_on_the_results": {"notes": ["It is zero, since the crystal has an inversion centre.", "The remaining notes are on the crystal's structure and ground state.", "The crystal's relaxation began in space group Pmm2 with 20 atoms in the primitive cell, and ended within 0.03 Å of the higher symmetry of space group Pmmn.", "The crystal lies 65 meV per atom above another structure of this formula, a measured one (COD 2104688) in space group P2_1/c."]}}